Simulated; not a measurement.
{"material": "amorphous SiO₂/largely crystalline HfO₂ with an oxide layer of Tl, at 10.9×10¹⁴ cations/cm²", "family": "thinner and thicker dipole layers between amorphous silica and largely crystalline hafnia", "design": {"dopant": "Tl", "codopant": null, "share": 50, "cations": 12}, "added_cations_1e14_per_cm2": {"Tl": 10.88}, "method": "Learned potentials made this structure. NEP89 quenched the two films, and PET-MAD relaxed them, and then, with every mass set to 25 u, melted the middle of the stack at 5000 K, held it at 3200 K for 4.5 ps, cooled it to 1400 K in 9 ps and then to 100 K, and relaxed it. r²SCAN at 500 eV (PAW, Γ point, dipole correction) then relaxed it for up to 12 steps, towards 0.12 eV/Å. Atoms tagged 0 stayed where the potentials put them, and those tagged 2 moved as one body. The undoped stacks' and crystalline oxides' values were calculated beforehand in the DFT code, with the same PAW files. A threshold shift is the vacuum step of a blank, which is the same stack with a layer of HfO₂, less this stack's. The blank's layer has as many cations as this one. What HSE06 adds to the blank is taken from a blank with eight. No cell was tested for whether bonds still join the silica to the hafnia.", "check_against_measurements": "At this dose the method failed its check. With La, Al and Y, mean shifts from the blank were 0.37 V off, where predicting no shift gives 0.29, though the three came out in the measured order. From the stack with no layer, which wasn't the check's zero, they were 0.20 V off. The measured values were interpolated or scaled from other doses, and the other elements and quantities are unchecked at this one. No measured shift was compared for Tl.", "limits": "There is no silicon channel, gate metal or fixed charge, and the layer was put at the interface by hand. The potentials have no explicit long-range electrostatics. PET-MAD's energies favour large dipoles more than r²SCAN's do, so it probably exaggerates differences between layers. The slab's free faces can set its gap. The melt's height is fixed by an assumed volume for each oxide, which the added thickness mostly repeats.", "note": "This is one small glass. Its step scatters from glass to glass by 0.6 to 1.2 V, depending on the layer, so only the mean of many is a prediction. A state's shares are as the DFT code divides it among the atoms, and another division would give other shares.", "zero_of_the_shifts": "The blank only adds HfO₂ to HfO₂, which should shift nothing, yet its vacuum step lies 0.41 ± 0.05 V from that of the stack with no layer, for an unknown cause. So the zero of these shifts is unsure by about that much, and those from the blank were mostly more negative than the measured ones.", "threshold_shift_of_all_cells_V": {"mean": -1.462, "standard_error": 0.076, "cells": 119, "mean_from_the_stack_with_no_layer": -1.042}, "r2SCAN": {"vacuum_step_hafnia_less_silica_eV": -0.47, "slab_gap_eV": 2.703, "highest_filled_state_shares": {"Si": 0.0, "O": 0.59, "Hf": 0.03, "Tl": 0.37}, "lowest_empty_state_shares": {"Si": 0.01, "O": 0.3, "Hf": 0.04, "Tl": 0.66}, "threshold_shift_V": -1.283, "largest_force_left_eV_per_angstrom": 0.105, "dopants": {"Tl": {"effective_coordination_number": 3.19, "oxygen_bond_angstrom": 2.569, "share_of_its_oxygens_on_Si": 0.22, "share_of_its_oxygens_on_Hf": 0.78}}, "Si_O_Si_bridges": 47, "oxygens_on_one_Si": 3, "O_O_bonds": 0}, "structure_from_the_learned_potentials": {"cell_angstrom": [10.5, 10.5, 30.0], "elements": "Si O O O O O O O O O Si O Si O O Si Si Si O O O O Si O O O O O Si O O Si O O O Si Si O O O O O O O O Si O Si O O Si Si Si O Si Si Si Si O O Si O O Si O O O Si O O Si O O O Hf Hf Hf O O Hf Hf O O O O Hf O O O Hf O O Hf O O O Hf O O Hf Hf Hf O Hf O O O O Hf O Hf O O O Hf Hf O O O O Hf O Hf O Hf O O O O Hf O O O O O O O Hf O O O O Hf Hf Tl Tl Tl Tl Tl O O O Tl Tl Tl Tl Tl O Tl Tl O O", "tags": "101111111000101100001001001001001111110001001000101111111000110011000111211211111111222211121212121221211221222221112122212122121222112111211222111111111111111111", "positions_angstrom": [[6.658, 3.921, 11.497], [1.604, 3.578, 8.426], [9.123, 1.6, 9.398], [0.709, 2.704, 10.741], [6.095, 4.771, 10.097], [8.132, 9.704, 9.673], [7.229, 0.038, 12.047], [5.884, 2.532, 10.902], [5.602, 9.294, 10.344], [5.848, 6.997, 8.789], [1.526, 3.075, 6.893], [8.261, 9.441, 5.162], [8.248, 1.191, 12.645], [1.726, 1.472, 6.828], [9.827, 6.817, 11.785], [0.572, 7.886, 11.598], [8.939, 3.014, 5.808], [4.393, 4.19, 6.835], [9.164, 0.213, 7.285], [5.529, 4.785, 5.777], [3.998, 0.797, 10.394], [5.599, 0.946, 5.99], [9.341, 0.075, 5.667], [0.438, 9.03, 12.705], [7.541, 5.536, 7.346], [2.897, 3.779, 6.229], [3.879, 2.426, 12.599], [0.413, 10.182, 5.405], [8.28, 0.438, 8.605], [1.984, 7.165, 11.985], [4.138, 5.215, 8.068], [7.196, 8.347, 5.794], [1.588, 5.108, 10.571], [7.485, 7.925, 11.578], [0.9, 0.312, 9.84], [10.341, 1.372, 10.444], [1.462, 9.399, 9.275], [7.88, 5.154, 11.712], [1.435, 9.415, 7.645], [3.192, 10.084, 5.757], [8.231, 4.339, 5.105], [9.676, 0.978, 11.861], [5.116, 2.912, 7.531], [6.744, 0.899, 8.32], [8.425, 6.67, 9.507], [7.1, 5.345, 5.787], [7.702, 2.66, 6.832], [7.386, 6.855, 8.29], [2.972, 9.081, 9.776], [7.171, 6.848, 5.106], [1.8, 3.628, 9.989], [5.008, 5.72, 9.379], [4.324, 2.228, 11.014], [7.779, 2.749, 12.37], [4.332, 9.937, 9.59], [8.353, 6.592, 11.115], [7.11, 9.379, 10.91], [1.708, 10.411, 6.389], [7.702, 8.119, 7.323], [9.097, 1.572, 5.016], [4.215, 3.89, 13.34], [3.133, 4.985, 12.753], [4.488, 10.1, 7.986], [6.295, 1.896, 7.129], [0.561, 8.272, 10.011], [4.241, 3.833, 14.915], [5.653, 8.899, 5.812], [4.717, 10.113, 6.377], [10.487, 3.394, 6.319], [3.355, 3.274, 10.251], [2.734, 5.85, 11.441], [3.982, 6.252, 10.515], [4.742, 6.016, 24.984], [1.619, 4.418, 19.128], [6.442, 4.398, 20.491], [6.18, 9.519, 23.457], [2.08, 0.681, 20.612], [1.136, 2.465, 21.266], [10.091, 7.312, 19.777], [8.49, 0.056, 16.19], [1.448, 7.772, 20.637], [3.68, 9.876, 20.689], [6.258, 2.518, 21.274], [6.448, 4.022, 18.486], [2.3, 6.018, 24.932], [0.93, 2.518, 23.452], [9.992, 9.517, 24.983], [5.066, 0.768, 23.166], [3.602, 2.063, 20.648], [10.179, 8.131, 17.792], [2.602, 0.183, 15.418], [10.314, 7.768, 23.169], [2.145, 9.815, 17.147], [5.067, 7.766, 23.17], [3.271, 7.11, 20.23], [10.316, 4.268, 23.168], [5.982, 9.361, 17.804], [2.3, 2.518, 24.925], [6.035, 6.197, 21.354], [8.846, 4.266, 24.561], [6.183, 2.517, 23.462], [10.2, 5.246, 19.417], [9.992, 6.017, 24.983], [4.991, 7.869, 20.813], [8.294, 8.996, 17.701], [5.066, 4.266, 23.169], [2.341, 0.765, 22.97], [9.752, 3.546, 18.269], [0.931, 6.018, 23.457], [2.3, 9.521, 24.93], [3.594, 4.265, 24.558], [7.551, 2.52, 24.939], [7.594, 4.263, 22.976], [6.606, 9.829, 15.965], [2.573, 4.022, 20.813], [8.019, 3.582, 17.354], [7.593, 0.773, 22.977], [5.838, 7.794, 19.06], [7.593, 7.767, 22.976], [4.741, 9.516, 24.981], [3.594, 0.766, 24.555], [7.935, 1.661, 17.077], [6.18, 6.016, 23.459], [1.943, 0.796, 18.624], [3.595, 7.766, 24.559], [7.55, 9.521, 24.93], [8.437, 4.742, 20.216], [2.344, 4.269, 22.971], [0.936, 9.597, 21.351], [8.845, 7.767, 24.559], [9.994, 2.516, 24.981], [10.314, 0.767, 23.165], [4.068, 9.228, 17.325], [5.87, 0.502, 18.929], [4.741, 2.515, 24.984], [6.105, 9.526, 21.382], [7.877, 4.407, 15.62], [5.206, 0.779, 20.76], [7.551, 6.018, 24.932], [10.018, 6.143, 17.554], [1.06, 5.789, 21.25], [2.343, 7.767, 22.975], [0.931, 9.518, 23.456], [8.846, 0.767, 24.56], [9.332, 8.36, 14.166], [4.486, 2.617, 17.749], [2.968, 8.477, 14.241], [1.183, 2.704, 17.2], [9.026, 1.958, 20.675], [10.408, 10.153, 16.736], [5.671, 4.38, 12.748], [8.552, 0.834, 14.209], [8.578, 9.027, 20.902], [5.004, 0.876, 14.734], [6.024, 5.805, 15.115], [1.213, 1.398, 13.956], [9.402, 4.197, 13.731], [1.263, 8.042, 16.319], [1.349, 5.715, 15.797], [3.893, 6.044, 18.104], [4.36, 4.508, 20.11], [1.395, 8.664, 18.811]]}, "structure_after_r2SCAN": {"cell_angstrom": [10.5, 10.5, 30.0], "elements": "Si O O O O O O O O O Si O Si O O Si Si Si O O O O Si O O O O O Si O O Si O O O Si Si O O O O O O O O Si O Si O O Si Si Si O Si Si Si Si O O Si O O Si O O O Si O O Si O O O Hf Hf Hf O O Hf Hf O O O O Hf O O O Hf O O Hf O O O Hf O O Hf Hf Hf O Hf O O O O Hf O Hf O O O Hf Hf O O O O Hf O Hf O Hf O O O O Hf O O O O O O O Hf O O O O Hf Hf Tl Tl Tl Tl Tl O O O Tl Tl Tl Tl Tl O Tl Tl O O", "tags": "101111111000101100001001001001001111110001001000101111111000110011000111211211111111222211121212121221211221222221112122212122121222112111211222111111111111111111", "positions_angstrom": [[6.644, 3.971, 11.473], [1.604, 3.578, 8.426], [9.124, 1.606, 9.393], [0.744, 2.695, 10.725], [6.084, 4.779, 10.061], [8.129, 9.711, 9.667], [7.229, 0.14, 12.009], [5.867, 2.564, 10.883], [5.581, 9.357, 10.362], [5.848, 6.997, 8.789], [1.526, 3.075, 6.893], [8.261, 9.441, 5.162], [8.219, 1.327, 12.59], [1.726, 1.472, 6.828], [9.796, 6.866, 11.787], [0.534, 7.912, 11.562], [8.939, 3.014, 5.808], [4.393, 4.19, 6.835], [9.164, 0.213, 7.285], [5.529, 4.785, 5.777], [3.955, 0.852, 10.345], [5.599, 0.946, 5.99], [9.341, 0.075, 5.667], [0.459, 9.111, 12.615], [7.541, 5.536, 7.346], [2.897, 3.779, 6.229], [3.822, 2.505, 12.526], [0.413, 10.182, 5.405], [8.28, 0.438, 8.605], [1.948, 7.2, 11.952], [4.138, 5.215, 8.068], [7.196, 8.347, 5.794], [1.563, 5.136, 10.542], [7.46, 8.001, 11.574], [0.872, 0.301, 9.84], [10.34, 1.383, 10.446], [1.446, 9.397, 9.272], [7.8, 5.262, 11.72], [1.435, 9.415, 7.645], [3.192, 10.084, 5.757], [8.231, 4.339, 5.105], [9.675, 1.044, 11.879], [5.116, 2.912, 7.531], [6.744, 0.899, 8.32], [8.414, 6.702, 9.513], [7.1, 5.345, 5.787], [7.702, 2.66, 6.832], [7.386, 6.855, 8.29], [2.958, 9.107, 9.786], [7.171, 6.848, 5.106], [1.802, 3.655, 9.981], [4.995, 5.734, 9.372], [4.31, 2.279, 10.962], [7.79, 2.869, 12.257], [4.311, 9.97, 9.59], [8.321, 6.668, 11.127], [7.096, 9.448, 10.91], [1.708, 10.411, 6.389], [7.702, 8.119, 7.323], [9.097, 1.572, 5.016], [4.189, 3.952, 13.282], [3.112, 5.047, 12.715], [4.488, 10.1, 7.986], [6.295, 1.896, 7.129], [0.542, 8.253, 9.964], [4.157, 3.87, 14.856], [5.653, 8.899, 5.812], [4.717, 10.113, 6.377], [10.487, 3.394, 6.319], [3.371, 3.348, 10.197], [2.703, 5.897, 11.405], [3.962, 6.29, 10.488], [4.382, 6.499, 24.771], [1.314, 4.902, 18.903], [5.957, 4.848, 20.26], [5.821, 10.002, 23.244], [1.719, 1.154, 20.407], [0.744, 2.932, 21.055], [9.694, 7.75, 19.596], [8.182, 0.526, 16.176], [1.067, 8.236, 20.444], [3.311, 10.357, 20.508], [5.883, 2.986, 21.07], [5.834, 4.284, 18.318], [1.94, 6.501, 24.719], [0.57, 3.001, 23.239], [9.633, 10.001, 24.77], [4.706, 1.252, 22.953], [3.226, 2.548, 20.412], [9.815, 8.538, 17.636], [2.095, 0.597, 15.19], [9.955, 8.251, 22.956], [1.765, 10.247, 16.945], [4.707, 8.25, 22.957], [2.895, 7.592, 20.077], [9.956, 4.752, 22.955], [5.615, 9.775, 17.65], [1.94, 3.001, 24.712], [5.702, 6.68, 21.144], [8.486, 4.749, 24.348], [5.824, 3.001, 23.249], [9.884, 5.676, 19.203], [9.633, 6.5, 24.77], [4.626, 8.331, 20.632], [7.934, 9.41, 17.658], [4.706, 4.75, 22.956], [1.982, 1.248, 22.757], [9.515, 3.848, 18.26], [0.571, 6.502, 23.244], [1.94, 10.004, 24.717], [3.234, 4.748, 24.345], [7.191, 3.003, 24.726], [7.234, 4.746, 22.764], [6.365, 10.224, 15.854], [2.183, 4.471, 20.622], [7.656, 4.079, 17.523], [7.234, 1.256, 22.764], [5.418, 8.201, 18.854], [7.233, 8.25, 22.763], [4.381, 10.0, 24.768], [3.234, 1.249, 24.342], [7.664, 2.172, 17.017], [5.82, 6.499, 23.246], [1.547, 1.219, 18.428], [3.235, 8.249, 24.346], [7.191, 10.004, 24.717], [7.897, 5.208, 19.558], [1.984, 4.752, 22.758], [0.568, 10.076, 21.13], [8.485, 8.25, 24.346], [9.634, 2.999, 24.768], [9.955, 1.25, 22.952], [3.727, 9.737, 17.055], [5.511, 0.926, 18.737], [4.382, 2.998, 24.771], [5.737, 9.999, 21.166], [7.533, 4.964, 15.812], [4.832, 1.258, 20.546], [7.191, 6.502, 24.719], [9.809, 6.524, 17.371], [0.677, 6.226, 21.028], [1.983, 8.25, 22.762], [0.571, 10.001, 23.243], [8.486, 1.25, 24.347], [9.368, 8.763, 14.222], [4.086, 2.896, 17.307], [2.661, 8.896, 14.001], [0.82, 3.152, 17.046], [8.675, 2.303, 20.471], [10.051, 10.54, 16.718], [5.648, 4.414, 12.726], [8.433, 1.096, 14.182], [8.216, 9.524, 20.666], [4.653, 0.898, 14.546], [5.618, 6.105, 15.143], [1.122, 2.202, 13.842], [9.053, 4.523, 13.969], [0.894, 8.489, 16.094], [1.154, 6.175, 15.587], [3.456, 6.456, 17.98], [3.952, 5.063, 20.011], [1.064, 9.041, 18.603]]}, "run_times": ["melt and quench of 2 cells with the learned potential PET-MAD, 64 runs (162 atoms): 2,665 to 5,609 s each on 4 vCPUs (AMD EPYC, Intel Xeon).", "r²SCAN relaxation, 119 runs (162 atoms): 107 to 829 s each on 16 vCPUs (AMD EPYC, Intel Xeon).", "HSE06 single point, 4 runs (162 atoms): 426 to 900 s each on 16 vCPUs (AMD EPYC, Intel Xeon)."]}